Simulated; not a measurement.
{"formula": "Na2AcPuTe4", "space_group": "P2/m", "property": "refractive index and optical absorption", "method": {"name": "r²SCAN+rVV10 by independent particles, moved to HSE06's gap, without excitons, local fields, phonons or spin–orbit coupling", "program": "dft", "known_error": "We have no test on magnets, and in our tests on 54 other crystals with direct gaps over 1.2 eV, it missed the refractive index measured below the gap by 3% on average."}, "notes": ["Spin–orbit coupling, which is left out, splits a partly filled f shell, and may change the gap and this spectrum markedly.", "The onsets share the error of HSE06's gap. We have no test on such magnets, and in our tests on four magnetic dioxides of actinides HSE06 missed the measured gap by 0.3 eV on average.", "Coordinates of k are in the reciprocal axes of the conventional cell.", "The remaining notes are on the crystal's structure and ground state.", "A partly filled 5f shell has several states in r²SCAN, and a calculation can end in one that is up to 0.1 eV per atom above the lowest, with another gap and another ranking of the magnetic orders.", "r²SCAN+rVV10 can choose the wrong magnetic order, or give one to a crystal that really has none."], "caution": "Some of these results are doubtful; see the notes after them.", "values": {"refractive_index_at_long_wavelengths": 2.46, "electronic_permittivity": 6.06, "refractive_index_at_589_nm": 2.73, "refractive_index_at_589_nm_by_polarisation": {"nearly perpendicular to the bc plane": 2.56, "at 6° from c": 2.81, "along b": 2.82}, "birefringence_at_long_wavelengths": 0.176, "birefringence_at_589_nm": 0.258, "abbe_number": null, "onset_of_direct_absorption_at_1_per_μm_eV": 2.05, "onset_above_band_gap_eV": 0.32, "onset_of_direct_absorption_at_10_per_μm_eV": 2.93, "direct_absorption_at_589_nm_per_μm": 1.3, "efficiency_of_an_ideal_solar_cell_0.5_μm_thick_by_direct_absorption_percent": 17.8}, "structure": {"cell": {"a": 7.871, "b": 4.656, "c": 8.005, "beta": 110.04}, "sites": [["Na", "1a", 0, 0, 0], ["Na", "1f", 0, 0.5, 0.5], ["Ac", "1e", 0.5, 0.5, 0], ["Pu", "1g", 0.5, 0, 0.5], ["Te", "2m", 0.2497, 0, 0.7377], ["Te", "2n", 0.2582, 0.5, 0.2649]], "relaxed_in": "r²SCAN+rVV10", "starting_structure": "a calculated one from the Alexandria database"}, "ground_state": {"method": "r²SCAN+rVV10", "program": "dft", "energy_above_hull_meV_per_atom": 8, "magnetic_order": "ferromagnetic", "kind_of_order_is_decided_in_this_method": false}, "notes_on_the_results": {"notes": ["Every transition is moved up by 1.09 eV, which makes the least direct gap 1.78 eV, as in HSE06. The band gap in HSE06 is 1.73 eV, and without phonons nothing is absorbed between the two.", "The transition across r²SCAN+rVV10's least direct gap, at the zone-boundary point k = (0, 0.5, 0.5), is forbidden or nearly so: its Kane energy 2|p|²/m is under 0.01 eV. The first transition at that point whose mean Kane energy is 1 eV or more lies 1.49 eV higher.", "Some polarisation reaches 1 per μm at 1.99 eV, and at 2.15 eV all of them do, a spread of 0.16 eV. The first polarisation lies along b and the last perpendicular to the bc plane, 90° apart. In between, the strongest absorption falls back to 2.0 per μm, at 2.13 eV.", "Up to 9 eV, the mean ε₂, smoothed by 0.1 eV, has peaks of 6.5 at 4.3 eV and 11 at 6.6 eV.", "Light of 589 nm lies above the direct gap, so the index there is the real part of a complex one, which we haven't tested and which can change fast with the wavelength. The mean index rises by 0.1203 from 656 to 486 nm, for an Abbe number of 14.4, which doesn't count, since the crystal absorbs at or near those wavelengths.", "Sunlight (AM1.5G) offers 21.6 mA/cm² above the band gap of 1.73 eV, of which a film 500 nm thick on a mirror, with no reflection at its front, absorbs 13.6 by direct transitions. With only the radiative loss of a perfect absorber with that gap, a film's efficiency would be 17.8%. That is as uncertain as the absorption near the edge.", "The shift exceeds the gap that it corrects, so the strength of the absorption near the edge is uncertain. Where that absorption is strong, the index is uncertain too, even at long wavelengths. In a magnet one shift for all transitions is crude, and those within an ion's own shell, which colour many such crystals, are missing. With Pu, spin–orbit coupling could lower the edge by anything from almost nothing to about 1.2 eV, and no value from this spectrum is corrected for that. If p, d or f levels of Pu and Te form a band edge, spin–orbit coupling mixes them, which can brighten a weak or forbidden transition, though not one that parity forbids, and can shrink the spread between polarisations. r²SCAN+rVV10 misplaces the f levels of Pu, so the transitions from or to them are unreliable.", "The remaining notes are on the crystal's structure and ground state.", "The ground state's moments on plutonium are the spins alone, without the orbital moments that spin–orbit coupling brings. The real moments on plutonium, and their order, may be quite different, or they may vanish.", "The magnetic order is undecided, since the lowest states are too close to rank with confidence.", "The gap depends on the order: in r²SCAN+rVV10 and on the same k-points, another state, with opposed spins and no net moment, has a gap that is 0.37 eV wider.", "In r²SCAN+rVV10, a gap as narrow as this crystal's is often half the real one, or less."]}, "run_times": {"this_property": ["HSE06 single point with band energies, 2 runs (8 atoms, 45 k-points, bands at 9 k-points, spin-polarised): 8.6 to 9.6 min each on 32 vCPUs (Intel Xeon).", "PBEsol+U single point, 2 runs (8 atoms, 12 k-points, spin-polarised): 23 to 46 s each on 4 vCPUs (Intel Xeon).", "PBEsol+U search for the lowest filling of the orbitals (8 atoms, 12 k-points, spin-polarised, light settings): 1.7 min on 4 vCPUs (Intel Xeon).", "r²SCAN+rVV10 single point with independent-particle optics, 2 runs (8 atoms, 128 k-points, spin-polarised): 1.9 min (1 k-point for the optics, 38 empty bands) and 11 min (72 empty bands, k·p interpolation between the k-points) on 16 vCPUs (Intel Xeon).", "Together these used 13 vCPU-hours."]}}